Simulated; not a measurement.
{"formula": "CmSi2", "space_group": "I4_1/amd", "property": "altermagnetism and spin splitting", "method": {"name": "r²SCAN", "program": "dft", "known_error": "Its classing of a given order agreed with a second analysis for all 137 antiferromagnets in our tests, so it is as sure as the calculated order and structure."}, "notes": ["These values belong to the calculated collinear order, which may well not be the real one, and another order would have others.", "The values leave out spin–orbit coupling.", "The remaining notes are on the crystal's structure and ground state.", "A real form can lie above another if it is made at high pressure or temperature. DFT can also misrank two forms, as r²SCAN puts rutile above anatase, and hcp Co above bcc.", "Nearly all the compounds of Cm from which the hull is built are copies of like elements' compounds, so a missing competing phase is likelier than usual.", "r²SCAN can choose the wrong magnetic order in a metal."], "caution": "The crystal's structure or ground state is in some doubt; see the notes after the results.", "structure": {"origin_choice": 2, "cell": {"a": 4.06, "c": 14.115}, "sites": [["Cm", "4a", 0, 0.75, 0.125], ["Si", "8e", 0, 0.25, 0.2917]], "relaxed_in": "r²SCAN", "starting_structure": "a measured one from the Crystallography Open Database"}, "values": {"is_altermagnet": false, "largest_spin_moment_within_a_sphere_μB": 6.79}, "ground_state": {"method": "r²SCAN", "program": "dft", "energy_above_hull_meV_per_atom": 16, "magnetic_order": "antiferromagnetic"}, "notes_on_the_results": {"notes": ["In the calculated order, spins are opposed in 3/8 of the Cm–Cm pairs at 4.07 Å and in 5/6 at 5.75 Å. The real crystal's pattern can be another.", "It isn't an altermagnet, since a translation takes one spin's atoms to the other's, which makes the two spins' bands the same at every k-point. None of the orders that were searched is one.", "The remaining notes are on the crystal's structure and ground state.", "Its volume ends 8% larger than in the measured structure from which it began, which is beyond the usual error.", "Another structure of this formula, one built by analogy with a form of GdSi₂, in space group P6/mmm, lies 16 meV per atom below the crystal.", "In its magnetic order, a distortion strains the crystal by up to 1.4% and shifts atoms by up to 0.03 Å, which is averaged out in the structure that is given."]}}